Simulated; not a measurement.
{"formula": "C5H5CuIN3O2", "space_group": "P2_1/c", "property": "relaxed structure and formation energy", "method": {"name": "r²SCAN+rVV10", "program": "dft", "known_error": "On molecular and organic crystals with hydrogen in our tests, none with a Hubbard U, it put 14 formation energies 0.1 eV per atom below their measured enthalpies, and made volumes 5% too small, on average. Its competing phases and elements may have used any of our builds. Put on one zero, their energies agreed within 0.13 meV per atom in nine of ten, but about one magnetic run in fifty ended in another state."}, "notes": ["The values with spin–orbit coupling rest on a further run, with no atom moved. All the others leave it out.", "The hull is built from a list of measured and predicted phases of these elements, in the same method. Most of those were relaxed by a learned potential and then loosely by DFT, which in a few left the potential's cell as it was.", "In our tests the cohesive energies of 22 transition metals missed by 0.4 eV per atom on average, and a compound carries its elements' errors in proportion.", "The formation energy leaves out zero-point energy, which matters with so much hydrogen, and in our tests those of compounds rich in N–H bonds lay 0.06 to 0.19 eV per atom below their measured enthalpies.", "An organic compound can lie far above the hull and still keep, since its bonds change only over high barriers.", "The groups are judged by their atoms' distances, and leave out bonds to metals.", "A label such as C1 counts that element's sites, in the structure's order.", "The formation energy is relative to fcc Cu, graphite, O₂ molecules, N₂ molecules, H₂ molecules and solid I₂.", "Our list of phases has no other structure of this formula, so none was compared.", "r²SCAN binds monovalent Cu in halides too weakly against divalent Cu and the metal, by 0.3 to 0.5 eV for each Cu atom in our tests against measurement. So it makes the real CuCl, CuBr and CuI unstable, and halides with less Cu too stable.", "r²SCAN+rVV10 puts Cu's and Ag's filled d levels too high, so such a compound's gap is typically 0.6 to 1.1 eV too narrow, and can close."], "caution": "Some of these results are doubtful; see the notes after them.", "values": {"formation_energy_eV_per_atom": -0.134, "energy_above_hull_meV_per_atom": 340, "cohesive_energy_eV_per_atom": 4.6, "band_gap_eV": 0.45, "gap_is_direct": true, "least_direct_gap_eV": 0.45, "density_g_per_cm3": 2.71, "volume_Å3_per_atom": 11.9, "magnetic_order": "none", "formation_energy_with_spin_orbit_eV_per_atom": -0.132, "band_gap_with_spin_orbit_eV": 0.39, "least_direct_gap_with_spin_orbit_eV": 0.39, "covalent_groups_of_non_metals_per_formula_unit": {"C5H5N3O2": 1}, "dimensions_of_bonding": 1, "is_polar": false, "nearest_neighbours_Å": {"N–H": 1.01, "C–H": 1.08, "O–N": 1.23, "C–N": 1.33, "C–C": 1.36, "Cu–N": 2.04, "Cu–I": 2.6}, "neighbours": {"Cu": "1 N at 2.04 Å, 3 I (1 at 2.60, 1 at 2.61 and 1 at 2.69 Å) and 2 Cu at 2.62 and 2.80 Å [CuNI₃, with angles of 97 to 123°]", "C1 and C3": "1 H at 1.08 Å and 2 C at 1.36 to 1.42 Å (C–C–C 118 to 120°)", "C2": "1 H at 1.08 Å, 1 N at 1.33 Å and 1 C at 1.39 Å (N–C–C 123°)", "C4": "2 N at 1.33 and 1.37 Å and 1 C at 1.42 Å", "C5": "2 C at 1.39 and 1.40 Å and 1 N at 1.42 Å", "O1 and O2": "1 N at 1.23 to 1.24 Å", "N1": "2 C at 1.33 and 1.37 Å (118° apart) and 1 Cu at 2.04 Å", "N2": "2 H at 1.01 Å (119° apart) and 1 C at 1.33 Å", "N3": "2 O at 1.23 and 1.24 Å (123° apart) and 1 C at 1.42 Å", "H1, H2 and H3": "1 C at 1.08 Å", "H4": "1 N at 1.01 Å, facing 1 O at 1.96 Å (N–H···O 157°)", "H5": "1 N at 1.01 Å, facing 1 I at 2.72 Å (N–H···I 165°)", "I": "3 Cu (1 at 2.60, 1 at 2.61 and 1 at 2.69 Å)"}, "shortest_distances_of_other_pairs_Å": {"Cu–C": 2.91}, "lowest_mixture_of_other_formulas": [{"formula": "C3H3O3N3", "space_group": "C2/c", "share_of_atoms": 0.471, "formation_energy_eV_per_atom": -0.711, "structure_is_from": "the Materials Project"}, {"formula": "NH4I", "space_group": "P4/nmm", "share_of_atoms": 0.265, "formation_energy_eV_per_atom": -0.499, "structure_is_from": "the Materials Project"}, {"formula": "C", "share_of_atoms": 0.176}, {"formula": "Cu", "share_of_atoms": 0.047}, {"formula": "Cu4I5", "space_group": "I-4", "share_of_atoms": 0.026, "formation_energy_eV_per_atom": -0.215, "structure_is_from": "OQMD"}, {"formula": "N2", "space_group": "P4_2/mnm", "share_of_atoms": 0.015, "formation_energy_eV_per_atom": -0.047, "structure_is_from": "the Materials Project"}], "energy_above_that_mixture_meV_per_atom": 340}, "measured": ["Measured at 296 K: a = 4.071 Å, b = 7.539 Å, c = 28.278 Å and β = 90.88° (Chem.Commun., 2015; COD 7117776). The relaxed volume is 6.8% smaller. In the measured cell, the relaxed fractional coordinates put every atom but H within 0.23 Å of its measured place, and every H within 0.31 Å. A measured place of H is often rough, above all where it was found with X-rays, which hardly see H and put it too near the atom that it is bonded to.", "Measured: volume 12.76 Å³/atom (296 K, diffraction).", "Measured: volume 12.17 Å³/atom (298 K, diffraction)."], "structure": {"cell": {"a": 3.956, "b": 7.539, "c": 27.146, "beta": 87.62}, "sites": [["Cu", "4e", 0.2417, 0.0753, 0.4731], ["C", "4e", 0.0485, 0.2437, 0.8247], ["C", "4e", 0.0358, 0.0425, 0.6189], ["C", "4e", 0.1182, 0.6162, 0.1949], ["C", "4e", 0.1681, 0.2561, 0.8731], ["C", "4e", 0.1606, 0.0366, 0.6658], ["O", "4e", 0.3434, 0.1756, 0.1586], ["O", "4e", 0.478, 0.1735, 0.7232], ["N", "4e", 0.1261, 0.0935, 0.4007], ["N", "4e", 0.3249, 0.12, 0.8932], ["N", "4e", 0.3372, 0.1865, 0.6836], ["H", "4e", 0.0694, 0.1602, 0.5963], ["H", "4e", 0.0904, 0.1222, 0.8041], ["H", "4e", 0.2185, 0.6225, 0.2313], ["H", "4e", 0.3762, 0.0084, 0.8736], ["H", "4e", 0.4106, 0.1307, 0.9278], ["I", "4e", 0.2843, 0.7352, 0.489]], "relaxed_in": "r²SCAN+rVV10", "before_relaxation": {"source": "a measured one from the Crystallography Open Database", "space_group": "P2_1/c", "cell": {"a": 4.071, "b": 7.539, "c": 28.278, "beta": 90.88}, "sites": [["Cu", "4e", 0.2278, 0.0866, 0.4723], ["C", "4e", 0.0552, 0.2372, 0.8266], ["C", "4e", 0.0555, 0.0268, 0.6189], ["C", "4e", 0.1118, 0.6249, 0.1926], ["C", "4e", 0.1653, 0.2471, 0.8742], ["C", "4e", 0.1674, 0.0227, 0.6649], ["O", "4e", 0.3815, 0.1966, 0.1588], ["O", "4e", 0.4603, 0.1633, 0.7238], ["N", "4e", 0.1109, 0.1076, 0.4009], ["N", "4e", 0.3259, 0.1129, 0.8946], ["N", "4e", 0.3465, 0.1728, 0.6836], ["H", "4e", 0.0969, 0.1271, 0.6008], ["H", "4e", 0.0973, 0.1366, 0.8087], ["H", "4e", 0.1875, 0.6292, 0.2238], ["H", "4e", 0.3653, 0.0181, 0.8787], ["H", "4e", 0.3902, 0.121, 0.9236], ["I", "4e", 0.2791, 0.7414, 0.4886]]}}, "notes_on_the_results": {"notes": ["DFT reaches this structure both by itself and after a learned potential has taken the relaxation's first steps. No distortion of lower symmetry was looked for, except any that an order of spins or orbitals brings, so the crystal may be unstable against one.", "With a gap as narrow as this crystal's, r²SCAN+rVV10 can put the wrong valley lowest, as it does in Ge.", "Its volume ends 7% smaller than in the measured structure from which it began. The calculation leaves out thermal and zero-point expansion.", "Through its 3 I, Cu shares edges with 2 Cu, and corners with 2 Cu (Cu–I–Cu 97°). That count leaves out C, O and N.", "The strongest bonds, judged by their lengths, form chains, and the shortest contact between those is O–H at 1.96 Å. Between atoms other than H it is O–N at 2.92 Å.", "No moments survive from a start with parallel spins.", "The band gap is direct, at Γ.", "Spin–orbit coupling changes the gap by at most a third, and on average narrows the direct gaps by under a third of the least one, so the bands are taken not to be inverted by it. Its band edges weren't searched for again with spin–orbit coupling, so its gap with that may be too wide."]}, "run_times": {"relaxation_and_ground_state": ["The learned potential PET-MAD, first guess at the structure, which DFT may not use (68 atoms): 28 s on 4 vCPUs (AMD EPYC).", "r²SCAN+rVV10 single point, 5 runs (68 atoms): from 17 s (20 k-points) to 37 s (96 k-points) on 16 vCPUs (AMD EPYC), summing to 2.4 min.", "r²SCAN+rVV10 relaxation, 3 runs (68 atoms): from 11 s (18 k-points, 2 steps) to 49 s (24 k-points, 13 steps) on 16 vCPUs (AMD EPYC), summing to 1.7 min.", "r²SCAN+rVV10 relaxation (68 atoms, 56 k-points, 2 steps): 4 s on one H100 GPU.", "r²SCAN+rVV10 single point with band energies (68 atoms, 28 k-points, bands at 66 k-points): 78 s on 16 vCPUs (AMD EPYC).", "r²SCAN+rVV10 single point with band energies (68 atoms, 28 k-points, bands at 11 k-points): 72 s on 4 vCPUs (Intel Xeon Platinum 8375C).", "r²SCAN+rVV10+SOC single point with band energies (68 atoms, 20 k-points, bands at 14 k-points): 50 s on 16 vCPUs (AMD EPYC).", "Together these used 1.8 vCPU-hours and 4 s of an H100."]}}